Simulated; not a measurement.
{"formula": "LiMgPdSn", "space_group": "F-43m", "property": "orbital make-up of the electronic states", "method": {"name": "r²SCAN, with Löwdin's projections of the states", "program": "our DFT code", "known_error": "In our tests on 61 crystals, our DFT code and VASP agreed within 0.05 eV on a centre and 1 point on a share nine times in ten, but another choice of orbitals often changes a share by 10 to 60% of itself, and typically moves a centre by 0.1 eV, or by 0.3 for an early metal's d and 0.7 for a metal's p."}, "notes": ["Our DFT code projects the states on free atoms' orbitals, made orthogonal by Löwdin's method, and our own script averages over energy, so counts and shares are approximate.", "A shell's centre is the mean energy of the middle 80% of its filled states, over all its element's atoms, and its marks are the means around their 10% and 90% points. Its count includes its share of the bonds, so a formally empty shell has one too.", "Energies are from the Fermi level, and states are counted down to −12 eV, or −17 for Sn 5s and Sn 5p. A shell may have gaps between its marks, so its centre is a mean and needn't be a level. Weight in a distant band can pull a mark far out, and the centre too.", "Densities of states are of both spins, and are converged to about 5%, except beside narrow peaks and in dips. Those at the Fermi level are averaged over about 0.1 eV, so beside a steep edge they take in its tail.", "The rest of the states lies in shells that aren't named, such as most elements' outer s, or in no orbital, as between the atoms. Most metals' empty p shells aren't projected on, so their neighbours' counts and shares take in part of that weight.", "These states are calculated without spin–orbit coupling, which would split Sn 5p."], "structure": {"cell": {"a": 6.46}, "sites": [["Li", "4a", 0, 0, 0], ["Mg", "4c", 0.25, 0.25, 0.25], ["Pd", "4b", 0.5, 0.5, 0.5], ["Sn", "4d", 0.75, 0.75, 0.75]], "relaxed_in": "r²SCAN", "starting_structure": "a measured one from the Crystallography Open Database"}, "values": {"filled_shells": {"Pd 4d": {"electrons_per_atom": 9.5, "centre_eV": -3.44, "lower_mark_eV": -4.5, "upper_mark_eV": -2.1}, "Sn 5s": {"electrons_per_atom": 1.5, "centre_eV": -7.91, "lower_mark_eV": -9.1, "upper_mark_eV": -2.9}, "Sn 5p": {"electrons_per_atom": 3.7, "centre_eV": -2.92, "lower_mark_eV": -5.2, "upper_mark_eV": -0.5}}, "states_at_the_fermi_level_per_eV_per_atom": 0.26, "mean_states_per_eV_per_atom_in_ranges_from_the_fermi_level": {"−1.5 to 0 eV": 0.35, "−0.3 to 0 eV": 0.28, "0 to 0.3 eV": 0.25, "0 to 1.5 eV": 0.15}, "shares_at_the_fermi_level_percent": {"Sn 5p": 59, "Pd 4d": 17, "Sn 5s": 4, "the rest": 20}, "states_at_the_fermi_level_per_eV_per_atom_of_its_element": {"Pd 4d": 0.18, "Sn 5s": 0.038, "Sn 5p": 0.61}}, "ground_state": {"method": "r²SCAN", "program": "our DFT code", "energy_above_hull_meV_per_atom": 0, "magnetic_order": "none"}, "notes_on_the_results": {"notes": ["Within 1.5 eV of the Fermi level the density of states, per eV and atom and averaged over about 0.1 eV, is highest (0.44) at −1.45 eV. Within 1.5 eV of the Fermi level it is lowest (0.086) at +1.25 eV."]}, "run_times": {"this_property": ["Our DFT code, r²SCAN single point with density of states (4 atoms, 10×10×10 k-mesh, 18×18×18 k-mesh for the density of states): 16 s on 4 vCPUs (AMD EPYC)."]}}